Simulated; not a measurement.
{"formula": "BiP2O7", "space_group": "P2_1/c", "property": "electric field gradients and quadrupole couplings", "method": {"name": "r²SCAN", "program": "dft", "known_error": "In our tests on 74 crystals, 83 quadrupole couplings of various elements lay typically 10% from the measured ones, and within 25% four times in five, though small ones can be far off."}, "notes": ["The gradients are for atoms at rest. Vzz is the tensor's principal value of largest size. A coupling is the size of eQVzz/h, for the isotope's tabulated quadrupole moment Q (Stone, IAEA, INDC(NDS)-0833, 2021, and for Bi arXiv:2503.19488). A site's number counts its element's sites in the structure's order. The gradients are calculated with harder PAW data than usual, which can change the gradients at elements other than Bi by about a tenth.", "Spin–orbit coupling is left out, which can move the gradients at and beside Bi. In our tests it moved some heavy elements' by next to nothing, and Bi's in Bi₂Se₃ by over half."], "caution": "Some of these results are doubtful; see the notes after them.", "values": {"sites": {"Bi": {"Vzz_1e21_V_per_m2": -10.6, "asymmetry": 0.97, "isotope": "209Bi", "quadrupole_coupling_size_MHz": 108, "highest_NQR_line_MHz": 16.6}, "P1": {"Vzz_1e21_V_per_m2": 5.09, "asymmetry": 0.07}, "P2": {"Vzz_1e21_V_per_m2": 5.11, "asymmetry": 0.17}, "O1": {"Vzz_1e21_V_per_m2": 9.59, "asymmetry": 0.63, "isotope": "17O", "quadrupole_coupling_size_MHz": 5.94, "highest_NQR_line_MHz": 1.67}, "O2": {"Vzz_1e21_V_per_m2": 9.8, "asymmetry": 0.52, "isotope": "17O", "quadrupole_coupling_size_MHz": 6.07, "highest_NQR_line_MHz": 1.74}, "O3": {"Vzz_1e21_V_per_m2": 10.3, "asymmetry": 0.59, "isotope": "17O", "quadrupole_coupling_size_MHz": 6.35, "highest_NQR_line_MHz": 1.8}, "O4": {"Vzz_1e21_V_per_m2": 13.3, "asymmetry": 0.44, "isotope": "17O", "quadrupole_coupling_size_MHz": 8.22, "highest_NQR_line_MHz": 2.38}, "O5": {"Vzz_1e21_V_per_m2": 10.9, "asymmetry": 0.36, "isotope": "17O", "quadrupole_coupling_size_MHz": 6.77, "highest_NQR_line_MHz": 1.98}, "O6": {"Vzz_1e21_V_per_m2": 10.6, "asymmetry": 0.59, "isotope": "17O", "quadrupole_coupling_size_MHz": 6.59, "highest_NQR_line_MHz": 1.86}, "O7": {"Vzz_1e21_V_per_m2": 9.81, "asymmetry": 0.51, "isotope": "17O", "quadrupole_coupling_size_MHz": 6.07, "highest_NQR_line_MHz": 1.74}}}, "structure": {"cell": {"a": 7.185, "b": 8.602, "c": 10.017, "beta": 107.56}, "sites": [["Bi", "4e", 0.2192, 0.2346, 0.0065], ["P", "4e", 0.038, 0.5819, 0.2951], ["P", "4e", 0.4238, 0.0255, 0.7899], ["O", "4e", -0.008, 0.7243, 0.3695], ["O", "4e", 0.0101, 0.0707, 0.8631], ["O", "4e", 0.0746, 0.0774, 0.3609], ["O", "4e", 0.2651, 0.5978, 0.3083], ["O", "4e", 0.3843, 0.0625, 0.1674], ["O", "4e", 0.3778, 0.0671, 0.635], ["O", "4e", 0.4224, 0.1656, 0.8823]], "relaxed_in": "r²SCAN", "starting_structure": "a calculated one from the Materials Project"}, "ground_state": {"method": "r²SCAN", "program": "dft", "energy_above_hull_meV_per_atom": 116, "magnetic_order": "none"}, "notes_on_the_results": {"notes": ["By Löwdin's projections, Bi's p orbital along the axis of Vzz holds 0.49 electrons, and the two across it 0.46 each on average. These counts move charge from anions to cations, so they compare only between sites with like neighbours, and to about 0.03 electron. In our tests an imbalance of under 0.2 electron followed the gradient poorly.", "At P1, P2, O1, O2, O3, O4, O5, O6 and O7, a coarser mesh of k-points may change the gradient by up to a quarter, or by 0.04 × 10²¹ V/m² where it is small.", "Where the asymmetry is near 1, Vzz's sign and axis say little.", "The remaining notes are on the crystal's structure and ground state.", "Another structure of this formula, one from the Materials Project in space group P2_1, lies 7 meV per atom below the crystal.", "The ground state's bands, in r²SCAN, touch or overlap only slightly, and that functional can close a real gap."]}, "run_times": {"this_property": ["r²SCAN single point with electric field gradients, 2 runs (40 atoms, 800 eV cutoff): 55 s (90 k-points) and 91 s (180 k-points) on 16 vCPUs (AMD EPYC).", "r²SCAN single point (40 atoms, 144 k-points): 36 s on 16 vCPUs (AMD EPYC).", "Together these used 49 vCPU-minutes."]}}